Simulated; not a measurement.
{"formula": "LaBiO3", "space_group": "Pnma", "property": "relaxed structure and formation energy", "method": {"name": "r²SCAN", "program": "dft", "known_error": "On oxides and halides in our tests, it missed measured formation enthalpies by 0.07 eV per atom and volumes by 1% on average. Its competing phases and elements may have used any of our builds. Put on one zero, their energies agreed within 0.13 meV per atom in nine of ten, but about one magnetic run in fifty ended in another state."}, "notes": ["A learned potential took the relaxation's first steps, and DFT finished it. No distortion of lower symmetry was looked for, except any that an order of spins or orbitals brings, so the crystal may be unstable against one.", "The values with spin–orbit coupling rest on a further run, with no atom moved. All the others leave it out. In our tests on four compounds of Pb, formation energies lay 0.12 eV per atom below measured enthalpies on average without the coupling, and 0.03 below with it.", "The hull is built from a list of measured and predicted phases of these elements, in the same method. Most of those were relaxed by a learned potential and then loosely by DFT, which in a few left the potential's cell as it was.", "Without spin–orbit coupling, which lowers free atoms of Tl, Pb, Bi and Po, the cohesive energy is too high.", "A label such as O1 counts that element's sites, in the structure's order.", "The formation energy is relative to double hcp La, rhombohedral Bi and O₂ molecules.", "With spin–orbit coupling a gap in r²SCAN is usually too narrow, so it needn't be nearer the real one than the gap without."], "values": {"formation_energy_eV_per_atom": -2.459, "energy_above_hull_meV_per_atom": 79, "cohesive_energy_eV_per_atom": 5.41, "band_gap_eV": 3.26, "gap_is_direct": true, "least_direct_gap_eV": 3.26, "density_g_per_cm3": 7.64, "volume_Å3_per_atom": 17.2, "magnetic_order": "none", "formation_energy_with_spin_orbit_eV_per_atom": -2.38, "band_gap_with_spin_orbit_eV": 2.9, "least_direct_gap_with_spin_orbit_eV": 2.97, "dimensions_of_bonding": 3, "is_polar": false, "nearest_neighbours_Å": {"Bi–O": 2.12, "La–O": 2.42}, "neighbours": {"La": "6 O (2 at 2.42, 2 at 2.46 and 2 at 2.47 Å) [LaO₆ octahedron, angles 86 to 94°]", "Bi": "4 O (1 at 2.12, 2 at 2.15 and 1 at 2.92 Å) [BiO₃ trigonal pyramid; 4 more O at 3.18 to 3.22 Å]", "O1": "2 Bi at 2.12 and 2.92 Å and 2 La at 2.46 Å", "O2": "1 Bi at 2.15 Å and 2 La at 2.42 and 2.47 Å"}, "shortest_distances_of_other_pairs_Å": {"La–Bi": 3.65}, "lowest_mixture_of_other_formulas": [{"formula": "La3Bi5O12", "space_group": "I-43m", "share_of_atoms": 0.8, "formation_energy_eV_per_atom": -2.251, "structure_is_by_analogy": true}, {"formula": "La2O3", "space_group": "P-3m1", "share_of_atoms": 0.2, "formation_energy_eV_per_atom": -3.683, "structure_is_from": "the Materials Project"}], "energy_above_that_mixture_meV_per_atom": 79}, "structure": {"cell": {"a": 6.55, "b": 8.756, "c": 6}, "sites": [["La", "4a", 0, 0, 0], ["Bi", "4c", 0.0225, 0.25, 0.4868], ["O", "4c", 0.4345, 0.25, 0.6736], ["O", "8d", 0.1728, 0.5764, 0.6508]], "relaxed_in": "r²SCAN", "before_relaxation": {"source": "a calculated one from the Alexandria database", "space_group": "Pnma", "cell": {"a": 6.546, "b": 8.84, "c": 6.049}, "sites": [["La", "4a", 0, 0, 0], ["Bi", "4c", 0.0232, 0.25, 0.4888], ["O", "4c", 0.4318, 0.25, 0.667], ["O", "8d", 0.1745, 0.5757, 0.6562]]}}, "notes_on_the_results": {"notes": ["Through its 6 O, La shares corners with 6 La (La–O–La 126 to 130°) and 8 Bi. Through its 4 O, Bi shares corners with 8 La and 2 Bi (Bi–O–Bi 128°).", "Another structure of this formula, one built by analogy with a form of LaAsO₃, in space group P2_1/m, is level with the crystal, and has nearly the same volume.", "No moments survive from a start with parallel spins.", "The band gap is direct, at Γ.", "Without spin–orbit coupling, a wide gap in r²SCAN of an oxide of Bi is typically within about 10% of the measured edge of absorption."]}, "run_times": {"relaxation_and_ground_state": ["The learned potential PET-MAD, first guess at the structure, which DFT may not use (20 atoms): 11 s on 4 vCPUs (AMD EPYC).", "r²SCAN single point, 3 runs (20 atoms): from 10 s (24 k-points) to 19 s (120 k-points) on 4 vCPUs (AMD EPYC), summing to 48 s.", "r²SCAN relaxation (20 atoms, 36 k-points, 6 steps): 11 s on 16 vCPUs (AMD EPYC).", "r²SCAN single point with band energies (20 atoms, 36 k-points, bands at 55 k-points): 13 s on 16 vCPUs (AMD EPYC).", "r²SCAN single point with band energies, 2 runs (20 atoms, 36 k-points): 13 s (bands at 9 k-points) and 15 s (bands at 7 k-points) on 4 vCPUs (AMD EPYC).", "r²SCAN+SOC single point with band energies, 2 runs (20 atoms, 24 k-points): 22 s (with a search for the band edges over many further k-points) and 25 s (bands at 14 k-points) on 16 vCPUs (AMD EPYC).", "Together these used 25 vCPU-minutes."]}}